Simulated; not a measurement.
{"what": "Modifying a surface, as before an etch: O replaced by 2 F, on bare α-MoO₃(010)", "coverage": "1 exchange in the cell, which is 0.8 per nm², or 1/9 for each (1×1) cell of the unreconstructed face", "series": "The coverage changes, through 1, 2, 4, 7, 9 and 14 in the cell.", "method": "Plane-wave PAW DFT in our DFT code, with a smooth cutoff centred on 570 eV, a Γ-centred 2×2 mesh, a dipole correction, and Gaussian smearing of 0.02 eV, extrapolated to zero. Slabs and gases were relaxed in r²SCAN+rVV10. RPBE, rev-vdW-DF2 and HSE06 are single points on the r²SCAN+rVV10 structures and lattice, and of those only rev-vdW-DF2 has dispersion. The cell keeps the untreated lattice, so a modified layer can be strained. Energies have no zero-point, thermal or spin–orbit terms, and none is a barrier. Each slab's energy had a search for lower electronic states, spin-polarised ones included (a lighter one in HSE06). Each gas is the lowest of a few shapes, in each functional's own lowest spin, which needn't be the measured ground state.", "starting_surface": "Mo₁₈O₅₄, over 129.2 Å². The slab was cut from the bulk crystal, with one double layer of octahedra, of which the lower Mo and two in three of their O are held. The face's indices are those of the setting Pbnm. The slab is one sheet, which is too thin for a step that removes Mo.", "search": "Basin hopping with short anneals, on the learned potentials PET-MAD-XS and PET-MAD-S (1.6), which have no spin, tried 4,506 structures, with the added atoms on the surface, in its bonds and beneath it. The lowest structures with other added elements were also tried here, first on a learned potential. The surface's own atoms could move, but none was added or lost beyond the exchange, which fixes only the net composition. A structure didn't count if a molecule had come off, if two like added atoms had bonded, if one lay among the held atoms, or if it stood over 6 Å above the starting top. DFT calculated 16 of them and relaxed 15, with PET-MAD-S choosing the optimiser's steps. The lowest in this cell needn't be the real surface's form, nor one that it can reach.", "known_errors": "This surface's values haven't been checked against measurements. On elemental metals, r²SCAN+rVV10 overbound 14 measured adatoms by a mean 12% of their bonds (0.41 eV), and RPBE erred by 5%. Against nine measured enthalpies of reactions among main-group gases, the bare electronic energies were off by a mean 2% (0.16 eV) in r²SCAN+rVV10, 8% in RPBE, 5% in rev-vdW-DF2 and 2% in HSE06. Against four of tungsten's fluorides, which also lack spin–orbit coupling, r²SCAN+rVV10 overbound by a mean 7% (0.9 eV). Removal energies haven't been checked against measurements, and aren't etch rates. They can jump by several eV between coverages, with how well the hole heals. Of about 1,600 whose remaining atoms another calculation also reached, a fifth were over 10% lower with the rest in its lowest known form. RPBE's removal energies can be far below the others'. In one test each on Si, TiN and HfO₂, relaxing the slabs in RPBE at its own volume raised them by 1, 5 and 19% (up to 0.65 eV), which closed under a fifth of that difference. A second search, twice as hard and from another seed, ended over 0.05 eV a cell above or below the first in 3 of 78 plain overlayers, and in 33 of 76 rebuilt layers. Those 33 differed by a median 3% of the mean reaction energy (0.04 eV), and four by over 10%. On the same structures and one k-point, VASP differed from our DFT code by a mean 0.7% in both 173 reaction energies (0.01 eV) and 100 removal energies (0.03 eV). Lower structures can still have been missed. A rebuilt layer's shift of levels depends on the structure that its search ended in, which all the methods share. In 76 such layers a second search moved it by a mean 22% (0.24 eV) in r²SCAN+rVV10, and by up to 2 eV, with a change of sign. It moved 78 plain overlayers' shifts by a mean 4%, and seven of those by 0.05 to 0.5 eV.", "doubts": ["Some of these results are doubtful; see the notes after them."], "lowest_structure_in_r²SCAN+rVV10": "Back bonds broken in the cell, besides those of the atoms that were exchanged: 0. Added atoms that lie beneath a neighbour: 1.", "reaction_energies_eV (negative is downhill)": [{"reaction": "O(surface) + 2 HF(g) → 2 F(surface) + H₂O(g)", "mean_from_the_starting_surface": {"r²SCAN+rVV10": 0.0, "RPBE": 0.14, "rev-vdW-DF2": 0.14, "HSE06": 0.26}, "methods_on_its_sign": "too near zero to tell"}, {"reaction": "O(surface) + F₂(g) → 2 F(surface) + 1/2 O₂(g)", "mean_from_the_starting_surface": {"r²SCAN+rVV10": -3.14, "RPBE": -2.89, "rev-vdW-DF2": -2.86, "HSE06": -2.94}, "methods_on_its_sign": "they agree"}], "the_modified_layer": {"about": "All in r²SCAN+rVV10, as means over each group. For the surface's own atoms, two numbers are the values before and after the modification. Bonds are judged by distance. A back bond joins two of the starting surface's atoms, other than H and terminal groups, and counts as broken once it's 25% longer or another atom has gone into it. ICOHP (more negative for a stronger covalent bond, and not a bond energy) and the bond order ICOBI come from our DFT code's own, still provisional projection, and compare only between bonds of the same elements. Bader's charges are left out where their basins are in doubt. Löwdin's depend on the projection, and show only trends.", "added_atoms": [{"atoms": "1 F, bonded to 2 Mo, with at least one of those over 0.6 Å above it", "height_over_those_Å": 0.84, "Bader_charge_e": -0.72, "Löwdin_charge_e": -0.5, "F–Mo": {"length_Å": 2.146, "range_Å": [1.99, 2.31], "ICOHP_eV": -2.62, "ICOBI": 0.28}}, {"atoms": "1 F, bonded to 1 Mo", "height_over_those_Å": 1.03, "Bader_charge_e": -0.61, "Löwdin_charge_e": -0.42, "F–Mo": {"length_Å": 1.866, "ICOHP_eV": -5.63, "ICOBI": 0.7}}], "lowest_and_highest_added_atom_over_the_starting_top_Å": [-2.28, 0.03], "mean_distance_to_the_nearest_like_added_atom_Å": {"F": 2.44}, "the_surface's_atoms": [{"atoms": "3 Mo, bonded to 1 F of the added atoms", "rise_Å": 0.22, "Bader_charge_e": [2.8, 2.81], "change_of_Löwdin_charge_e": 0.04, "back_bonds_an_atom": {"before": 4.0, "kept": 3.3, "lost_in_the_exchange": 0.7}, "kept_back_bonds": {"to": "O", "length_Å": [1.954, 1.948], "ICOHP_eV": [-5.66, -5.77], "ICOBI": [0.791, 0.816]}}], "broken_back_bonds_in_the_cell": 0}, "levels_eV": {"about": "The edges are the highest filled and lowest empty levels on the mesh, from the vacuum over the top face. The whole slab's are often states of its untreated back, so the upper half's take only levels with a third or more of their weight above about the starting slab's middle, and can jump by 1 eV or more as a level crosses that share. They are a thin slab's, which may be surface states, and aren't the bulk's ionisation energy or electron affinity.", "edges": {"r²SCAN+rVV10": {"before": {"whole_slab": [-8.9, -6.58], "upper_half": [-8.9, -6.58]}, "after": {"whole_slab": [-8.83, -6.53], "upper_half": [-9.03, -6.51]}}, "HSE06": {"before": {"whole_slab": [-9.62, -6.35], "upper_half": [-9.62, -6.35]}, "after": {"whole_slab": [-9.55, -6.29], "upper_half": [-9.76, -6.26]}}}, "rise_of_the_vacuum_level_over_the_held_atoms'_potential": {"r²SCAN+rVV10": -0.05, "RPBE": -0.05, "rev-vdW-DF2": -0.05, "HSE06": -0.05}}, "other_structures": {"others_that_r²SCAN+rVV10_relaxed_to_within_0.01_to_0.2_eV_a_cell": 8, "some_with_other_sites_or_bonds (which needn't be the next lowest)": [{"r²SCAN+rVV10_energy_above_this_one_eV_a_cell": 0.03, "added_atoms": "2 F bonded to 1 Mo. Broken bonds of the surface's own: 0."}]}, "structure": {"about": "Relaxed in r²SCAN+rVV10, in Cartesian Å, and without its 9 deepest atoms.", "cell": [[11.036, 0.0, 0.0], [0.0, 11.71, 0.0], [0.0, 0.0, 26.0]], "added": ["F 10.77 11.46 8.26", "F 10.04 11.70 5.94"], "others": ["O 2.14 0.61 8.55", "O 0.91 4.08 8.24", "O 4.60 4.05 8.23", "O 0.94 7.84 8.23", "O 8.28 7.95 8.23", "O 4.59 7.93 8.22", "O 8.28 4.03 8.22", "O 8.06 0.13 8.21", "O 4.73 0.08 8.19", "Mo 1.19 0.30 7.23", "O 0.82 1.88 6.60", "Mo 0.93 8.16 6.60", "O 0.98 9.93 6.59", "Mo 0.91 4.21 6.58", "Mo 4.59 4.19 6.58", "Mo 8.28 8.11 6.57", "Mo 4.60 8.09 6.56", "Mo 8.28 4.20 6.56", "Mo 8.18 0.29 6.56", "Mo 4.58 0.30 6.55", "O 4.62 2.04 6.36", "O 8.32 5.94 6.35", "O 8.28 9.85 6.35", "O 8.28 2.01 6.34", "O 4.57 5.92 6.33", "O 4.62 9.82 6.33", "O 0.92 5.92 6.32", "O 2.78 11.68 6.07", "O 2.74 3.85 6.06", "O 10.14 7.86 6.05", "O 6.45 7.79 6.04", "O 6.44 3.92 6.04", "O 2.74 7.83 6.04", "O 10.12 3.88 6.04", "O 6.43 11.70 5.97", "O 0.92 3.88 4.22", "O 0.92 7.81 4.22", "O 4.60 0.01 4.22", "O 8.28 7.80 4.21", "O 8.27 3.90 4.20", "O 4.59 3.90 4.20", "O 4.59 7.79 4.20", "O 8.26 0.00 4.20", "O 0.91 11.68 4.10", "O 2.75 1.87 3.88", "O 2.75 5.77 3.88", "O 2.75 9.67 3.88", "O 6.43 1.87 3.88", "O 6.43 5.77 3.88", "O 6.43 9.67 3.88", "O 10.11 1.87 3.88", "O 10.11 5.77 3.88", "O 10.11 9.67 3.88", "Mo 2.75 3.60 3.66", "Mo 2.75 7.51 3.66", "Mo 2.75 11.41 3.66", "Mo 6.43 3.60 3.66", "Mo 6.43 7.51 3.66", "Mo 6.43 11.41 3.66", "Mo 10.11 3.60 3.66", "Mo 10.11 7.51 3.66", "Mo 10.11 11.41 3.66"]}, "beyond_DFT": {"method": "The RPA is exact exchange and the random-phase approximation's correlation on PBEsol's orbitals, in our DFT code, as single points without spin on the r²SCAN+rVV10 structures, and rSE adds renormalised single excitations. The slabs have one shifted k-point, or 2×2 where that needed a large correction, and 10 Å or more of vacuum, and the response a cutoff of 200 eV, with our DFT code's own corrections for the mesh and that cutoff. A 2×2 mesh moved three such energies by at most 2%, and six with large corrections by 1 to 22% (about 0.02 eV at most). 400 eV moved three on Si(100) by about 1%. These values haven't been checked against measurements.", "k_mesh": "1×1", "reaction": "O(surface) + 2 HF(g) → 2 F(surface) + H₂O(g)", "mean_from_the_starting_surface_eV": {"RPA": 0.32, "RPA+rSE": -0.0}, "doubts": ["rSE may overbind on a metal with an empty d shell: against 13 measured adsorptions on TiO₂ it did so by a mean 29% (0.23 eV), where the plain RPA erred by 8%."]}, "notes_on_the_results": {"doubts": ["An added atom is bonded to a held one, so the slab is thin for this layer."]}, "run_times": ["r²SCAN+rVV10 relaxation of the starting surface in our DFT code, with other functionals' single points (72 atoms): 564 s on 16 vCPUs (AMD EPYC).", "r²SCAN+rVV10 relaxations of a gas in our DFT code, with other functionals' single points, 4 runs (2 to 3 atoms): 143 to 1,851 s each on 8 vCPUs (AMD EPYC).", "relaxations with the treatment undone, on the learned potential PET-MAD-S (1.6): 83 s on 16 vCPUs (Intel Xeon 6975P-C).", "HSE06 single points in our DFT code, from r²SCAN+rVV10's states (72 atoms): 723 s on 32 vCPUs (AMD EPYC 9755).", "basin hopping on the learned potentials PET-MAD-XS and PET-MAD-S (1.6), 2 runs (73 atoms): 909 to 977 s each on 16 vCPUs (AMD EPYC).", "r²SCAN+rVV10 relaxations of a coverage's candidates in our DFT code, with other functionals' single points (73 atoms): 2,297 s on 16 vCPUs (AMD EPYC).", "relaxations with a learned potential, and not DFT, 2 runs (73 atoms): 2 s each on one shared H100.", "HSE06 single points in our DFT code, from r²SCAN+rVV10's states (73 atoms): 32 s on one H100.", "the RPA on PBEsol's orbitals, in our DFT code, 3 runs (3 to 73 atoms): 14 to 44 s each on one H100.", "the RPA on PBEsol's orbitals, in our DFT code (2 atoms): 10 s on one H200."]}